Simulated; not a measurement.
{"formula": "Zr2IrCu", "space_group": "Pmc2_1", "property": "optical response and colour of a metal", "method": {"name": "r²SCAN", "program": "dft", "known_error": "In our tests on 21 metals, its reflectance near 633 nm missed the measured one by 4 percentage points in the median, but by 19 to 28 in copper, TiN and AuAl₂, and in an earlier test by 38 in VN."}, "notes": ["The spectrum is that of independent particles, without local fields or spin–orbit coupling. The free electrons' damping isn't calculated, but taken as 0.1 eV. The transitions between bands are smeared by 0.1 eV, and their lifetimes, which would smooth peaks and dips, are left out.", "A reflectance is a flat surface's at normal incidence, and the colour is that of its mirror reflection in daylight. They and ε are means over polarisations. The film is free-standing and has that mean ε, and the sunlight is AM1.5G. The sphere is far smaller than the wavelength, and a value for a range is a mean over photon energy.", "r²SCAN puts the filled d bands of Cu too high, so any transitions from them begin too low, in a true metal by some tenths of an eV.", "The lowest plasmon is taken as the first energy at which ε₁ rises through zero with an ε₂ under 2, or under 5 if that zero is sharp. The strongest peak of energy loss can lie far higher. Over 8 eV ε₁ often grazes zero, so the plasmon can be many eV wide, and another zero could have counted. Its energy hasn't been tested against measurement."], "caution": "The crystal's structure or ground state is in some doubt; see the notes after the results.", "structure": {"cell": {"a": 4.282, "b": 5.38, "c": 6.299}, "sites": [["Zr", "2a", 0, 0.1246, 0], ["Zr", "2b", 0.5, 0.4018, 0.3525], ["Ir", "2a", 0, 0.3856, 0.6321], ["Cu", "2b", 0.5, 0.091, 0.7147]], "relaxed_in": "r²SCAN", "starting_structure": "a calculated one, made by putting other elements into a structure from the Materials Project or the Crystallography Open Database and relaxing it with the learned potential PET-OMat"}, "values": {"unscreened_plasma_energy_of_free_electrons_eV": 2.93, "least_unscreened_plasma_energy_over_polarisations_eV": 2.23, "polarisation_of_plasmon_and_onset": "along c", "lowest_plasmon_eV": 14.46, "interband_onset_eV": null, "reflectance_percent": {"450 nm": 49, "550 nm": 51, "633 nm": 54, "650 nm": 54}, "permittivity_at_633_nm": {"ε1": 1.3, "ε2": 23}, "interband_ε2": {"0.5 eV": 91, "0.75 eV": 47, "1 eV": 37, "1.25 eV": 30, "1.5 eV": 28, "2 eV": 22, "3 eV": 17, "5 eV": 10}, "colour_CIELAB": {"L*": 77, "a*": 1, "b*": 2, "C*": 2}, "sunlight_absorbed_by_an_opaque_piece_percent": 43, "daylight_through_a_10_nm_film_percent": 23, "width_of_hyperbolic_range_eV": 0.0, "absorption_of_a_small_sphere_in_water_um2_per_um3": {"400 to 700 nm": 13, "700 to 1350 nm": 5.0}, "mean_interband_ε2_from_800_to_2500_nm": 41}, "ground_state": {"method": "r²SCAN", "program": "dft", "energy_above_hull_meV_per_atom": 39, "magnetic_order": "none"}, "notes_on_the_results": {"notes": ["The free electrons' plasma energy is 2.93 eV (2.2 along a, 3.0 along b and 3.5 along c). The plasmon is given for light polarised along c, where the crystal conducts best. That polarisation's ε₁ first rises through zero at 0.80 eV, but with an ε₂ of 44 that is too damped to count as a plasmon. The lowest zero that is sharp, or has little loss, is the plasmon at 14.46 eV.", "For light polarised along c, the ε₂ of the transitions between bands is already over 1 at 0.3 eV, the lowest energy that is looked at, so no onset is given. A clear window, in which it stays under 1 just above the plasmon, is looked for only where the plasmon lies under 5 eV.", "At 633 nm, by axis, ε is 2.9 + 20i along a, 1.4 + 17i along b and −0.46 + 32i along c. Depending on the polarisation, it reflects 51% along a, 49% along b and 61% along c, a contrast of 12 points.", "The absorption of a small sphere of it in water has no strong, clear peak between 0.5 and 5 eV, but rises to 52 μm² per μm³ by 5 eV. The sphere's plasmon needs ε₁ near −3.5 and a small ε₂.", "From 1.95 eV to 3.84 eV, ε₁ is negative for one polarisation and positive for another, and that is the widest of several such stretches. But to count as hyperbolic it has to be larger in size than ε₂ in both, and no such range is 0.05 eV wide. Within that stretch it comes nearest at 2.56 eV, where ε is 7.0 + 16i along a, 0.86 + 15i along b and −5.0 + 19i along c.", "The remaining notes are on the crystal's structure and ground state.", "The crystal lies 39 meV per atom above another structure of this formula, one from Alexandria in space group P2_1/m."]}, "run_times": {"this_property": ["r²SCAN single point with independent-particle optics (8 atoms, 420 k-points, 210-point k-mesh for the optics, 134 bands, k·p interpolation between the k-points): 2.0 min on 4 vCPUs (AMD EPYC)."]}}